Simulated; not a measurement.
{"formula": "LaPdGa11", "space_group": "C2/m", "property": "optical response and colour of a metal", "method": {"name": "r²SCAN", "program": "dft", "known_error": "In our tests on 21 metals, its reflectance near 633 nm missed the measured one by 4 percentage points in the median, but by 19 to 28 in copper, TiN and AuAl₂, and in an earlier test by 38 in VN."}, "notes": ["The spectrum is that of independent particles, without local fields or spin–orbit coupling. The free electrons' damping isn't calculated, but taken as 0.1 eV. The transitions between bands are smeared by 0.1 eV, and their lifetimes, which would smooth peaks and dips, are left out.", "A reflectance is a flat surface's at normal incidence, and the colour is that of its mirror reflection in daylight. They and ε are means over polarisations. The film is free-standing and has that mean ε, and the sunlight is AM1.5G. The sphere is far smaller than the wavelength, and a value for a range is a mean over photon energy.", "r²SCAN misplaces the f levels of La, so the transitions from or to them are unreliable.", "The lowest plasmon is taken as the first energy at which ε₁ rises through zero with an ε₂ under 2, or under 5 if that zero is sharp. The strongest peak of energy loss can lie far higher. Over 8 eV ε₁ often grazes zero, so the plasmon can be many eV wide, and another zero could have counted. Its energy hasn't been tested against measurement."], "structure": {"cell": {"a": 5.174, "b": 12.279, "c": 7.896, "beta": 107.73}, "sites": [["La", "2a", 0, 0, 0], ["Pd", "2d", 0, 0.5, 0.5], ["Ga", "2c", 0, 0, 0.5], ["Ga", "4e", 0.25, 0.25, 0], ["Ga", "8j", 0.1214, 0.3898, 0.2338], ["Ga", "8j", 0.1973, 0.1768, 0.3651]], "relaxed_in": "r²SCAN", "starting_structure": "a calculated one from the Alexandria database"}, "values": {"unscreened_plasma_energy_of_free_electrons_eV": 5.65, "least_unscreened_plasma_energy_over_polarisations_eV": 5.06, "polarisation_of_plasmon_and_onset": "in the direction in which the crystal conducts best", "lowest_plasmon_eV": 13.46, "interband_onset_eV": null, "reflectance_percent": {"450 nm": 76, "550 nm": 76, "633 nm": 78, "650 nm": 78}, "permittivity_at_633_nm": {"ε1": -28, "ε2": 33}, "interband_ε2": {"0.5 eV": 160, "0.75 eV": 123, "1 eV": 86, "1.25 eV": 67, "1.5 eV": 54, "2 eV": 31, "3 eV": 15, "5 eV": 4.6}, "plasmonic_quality_−ε1/ε2_at_633_nm": 0.84, "colour_CIELAB": {"L*": 90, "a*": 0, "b*": 1, "C*": 1}, "sunlight_absorbed_by_an_opaque_piece_percent": 22, "daylight_through_a_10_nm_film_percent": 11, "width_of_hyperbolic_range_eV": 0.0, "absorption_of_a_small_sphere_in_water_um2_per_um3": {"400 to 700 nm": 7.1, "700 to 1350 nm": 1.9}, "mean_interband_ε2_from_800_to_2500_nm": 95}, "ground_state": {"method": "r²SCAN", "program": "dft", "energy_above_hull_meV_per_atom": 143, "magnetic_order": "none"}, "notes_on_the_results": {"notes": ["The free electrons' plasma energy is 5.65 eV (6.1 at 40° from c, 5.7 at 23° from a and 5.1 along b). The plasmon is given for light polarised in the direction in which the crystal conducts best. With the transitions between bands, the lowest plasmon lies at 13.46 eV, where that polarisation's ε₁ rises through zero and ε₂, with the free electrons' part, is 0.30.", "For light polarised in the direction in which the crystal conducts best, the ε₂ of the transitions between bands is already over 1 at 0.3 eV, the lowest energy that is looked at, so no onset is given. A clear window, in which it stays under 1 just above the plasmon, is looked for only where the plasmon lies under 5 eV.", "At 633 nm, depending on the polarisation, the reflectance runs from 74 to 83%, a contrast of 9 points.", "The absorption of a small sphere of it in water has no strong, clear peak between 0.5 and 5 eV, but rises to 65 μm² per μm³ by 5 eV. The sphere's plasmon needs ε₁ near −3.5 and a small ε₂."]}, "run_times": {"this_property": ["r²SCAN single point with independent-particle optics (13 atoms, 300 k-points, 175 bands, k·p interpolation between the k-points): 41 s on 16 vCPUs (AMD EPYC)."]}}